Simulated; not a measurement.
{"formula": "PaGeO4Br", "space_group": "C2/m", "property": "spin–orbit splittings at the band edges", "method": {"name": "r²SCAN with spin–orbit coupling", "program": "dft", "known_error": "In our tests on 11 semiconductors with no atom heavier than tellurium, r²SCAN's split-off energies were typically 5% under the measured ones (in Carrier and Wei, arXiv:cond-mat/0403409), while its gaps are usually too narrow, and its spin splittings have had only one test against measurement (Sakano et al., arXiv:1205.3005)."}, "notes": ["The bands, and so the gap, were made self-consistent with spin–orbit coupling, with no atom moved.", "The crystal has an inversion, which with time reversal keeps every level twofold, so no band's spins are split.", "Coordinates of k are in the reciprocal axes of the conventional cell.", "The remaining notes are on the crystal's structure and ground state.", "Few compounds of Pa have been made, so a missing competing phase is likelier than usual.", "Where empty 5f levels set the gap, that in r²SCAN can be far narrower than a hybrid functional's, and we haven't tested it against measurement.", "With spin–orbit coupling a gap in r²SCAN is usually too narrow, so it needn't be nearer the real one than the gap without."], "structure": {"cell": {"a": 10.325, "b": 6.893, "c": 6.799, "beta": 106.71}, "sites": [["Pa", "4i", 0.249, 0, 0.1462], ["Ge", "4i", 0.365, 0, 0.731], ["O", "4i", 0.2957, 0, 0.4667], ["O", "4i", 0.46, 0, 0.2057], ["O", "8j", 0.1989, 0.3095, 0.1483], ["Br", "4i", 0.0137, 0, 0.7587]], "relaxed_in": "r²SCAN", "starting_structure": "a calculated one from the Alexandria database"}, "values": {"r²SCAN_gap_without_the_coupling_eV": 2.04, "r²SCAN_gap_with_the_coupling_eV": 1.85, "valence_top_at": "Γ", "conduction_bottom_at": "zone-boundary point k = (1, 0, −0.5)", "valence_spin_splitting_meV": 0, "valence_spin_splitting_coefficient_α_eV_Å": 0, "conduction_spin_splitting_meV": 0, "conduction_spin_splitting_coefficient_α_eV_Å": 0}, "ground_state": {"method": "r²SCAN", "program": "dft", "energy_above_hull_meV_per_atom": 64, "magnetic_order": "none"}, "notes_on_the_results": {"notes": ["Without the coupling, neither edge is a threefold level that lies clear of the other bands, so no split-off energy is given."]}, "run_times": {"this_property": ["r²SCAN+SOC single point with band energies (14 atoms, 48 k-points, with a search for the band edges over many further k-points): 73 s on 16 vCPUs (Intel Xeon)."]}}